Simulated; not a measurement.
{"formula": "YBi", "space_group": "P6_3/mmc", "property": "relaxed structure and formation energy", "method": {"name": "r²SCAN+rVV10", "program": "our DFT code"}, "notes": ["A learned potential took the relaxation's first steps, and DFT finished it. No distortion of lower symmetry was looked for, except any that an order of spins or orbitals brings, so the crystal may be unstable against one.", "The values with spin–orbit coupling rest on a further run, with no atom moved. All the others leave it out. In our tests on six compounds, our DFT code and VASP differed by 0.01 eV per atom on average in the coupling's effect on the formation energy.", "The hull is built from a list of measured and predicted phases of these elements, in the same method. Most of those were relaxed by a learned potential and then loosely by DFT, which in a few left the potential's cell as it was.", "In our tests the cohesive energies of 22 transition metals missed by 0.4 eV per atom on average, and a compound carries its elements' errors in proportion.", "Without spin–orbit coupling, which lowers free atoms of Tl, Pb, Bi and Po, the cohesive energy is too high.", "The states at the Fermi level are averaged over about 0.1 eV.", "The formation energy is relative to hcp Y (ferromagnetic in r²SCAN+rVV10, unlike the real metal; the moments lower that metal by about 40 meV per Y atom) and rhombohedral Bi."], "structure": {"cell": {"a": 4.422, "c": 7.563}, "sites": [["Y", "2a", 0, 0, 0], ["Bi", "2c", "1/3", "2/3", 0.25]], "relaxed_in": "r²SCAN+rVV10", "before_relaxation": {"source": "a calculated one from the Alexandria database", "space_group": "P6_3/mmc", "cell": {"a": 4.459, "c": 7.613}, "sites": [["Y", "2a", 0, 0, 0], ["Bi", "2c", "1/3", "2/3", 0.25]]}}, "values": {"formation_energy_eV_per_atom": -1.076, "energy_above_hull_meV_per_atom": 65, "cohesive_energy_eV_per_atom": 4.52, "band_gap_eV": 0.0, "states_at_fermi_level_per_eV_per_atom": 0.14, "unenhanced_sommerfeld_coefficient_mJ_per_K2_per_mol_of_atoms": 0.32, "density_g_per_cm3": 7.73, "volume_Å3_per_atom": 32.01, "magnetic_order": "none", "formation_energy_with_spin_orbit_eV_per_atom": -1.056, "band_gap_with_spin_orbit_eV": 0.0, "states_at_fermi_level_with_spin_orbit_per_eV_per_atom": 0.16, "dimensions_of_bonding": 3, "is_polar": false, "nearest_neighbours_Å": {"Y–Bi": 3.18}, "neighbours": {"Y": "6 Bi at 3.18 Å [octahedron]", "Bi": "6 Y at 3.18 Å [trigonal prism]"}, "shortest_distances_of_other_pairs_Å": {"Y–Y": 3.78}, "lowest_mixture_of_other_formulas": [{"formula": "Y4Bi3", "space_group": "I-43d", "share_of_atoms": 0.7, "formation_energy_eV_per_atom": -0.96, "structure_is_by_analogy": true}, {"formula": "YBi2", "space_group": "Pnma", "share_of_atoms": 0.3, "formation_energy_eV_per_atom": -0.68, "structure_is_from": "Alexandria"}], "energy_above_that_mixture_meV_per_atom": -200}, "measured": ["Measured on YBi (Fm-3m): band gap 0 eV (metallic, no gap).", "Measured on YBi (NaCl type, Fm-3m): formation enthalpy -44 kcal/mol.", "Measured on YBi (NaCl type, Fm-3m): formation enthalpy -44 kcal/mol, or -0.954 eV/atom."], "notes_on_the_results": {"notes": ["The crystal lies 65 meV per atom above another structure of this formula, one from the Materials Project in space group Fm-3m. That structure has a formation energy of −1.141 eV per atom and 31.2 Å³ per atom, and is listed with 2 atoms in its primitive cell. On its own mesh of k-points, that structure's gap is zero in r²SCAN+rVV10. The Materials Project or the COD lists a sample in that space group.", "No lower state came from starting with parallel spins.", "Its electrons could fill whole bands, but these overlap the next by at least 0.91 eV."], "on_the_method": {"known_error": "On compounds with a large volume per atom in our tests, it missed measured formation enthalpies by 0.06 eV per atom and volumes by 1.7% on average. Its competing phases and elements may have used any of our builds. Put on one zero, their energies agreed within 0.13 meV per atom in nine of ten, but about one magnetic run in fifty ended in another state."}}, "run_times": {"relaxation_and_ground_state": ["The learned potential PET-MAD, first guess at the structure, which DFT may not use (4 atoms): 13 s on 4 vCPUs (AMD EPYC).", "Our DFT code, r²SCAN+rVV10 single point, 4 runs (4 atoms): from 5 s (320 k-points, light settings) to 8 s (320 k-points, spin-polarised, light settings) on 4 vCPUs, summing to 26 s.", "Our DFT code, r²SCAN+rVV10 relaxation (4 atoms, 405 k-points, 5 steps): 10 s on 4 vCPUs (Intel Xeon).", "Our DFT code, r²SCAN+rVV10 relaxation (4 atoms, 2,025 k-points, 3 steps): 9 s on 16 vCPUs (AMD EPYC).", "Our DFT code, r²SCAN+rVV10 single point with band energies (4 atoms, 486 k-points, bands at 155 k-points): 11 s on 4 vCPUs (Intel Xeon).", "Our DFT code, r²SCAN+rVV10 single point with density of states (4 atoms, 1,352 k-points): 15 s on 4 vCPUs (Intel Xeon).", "Our DFT code, r²SCAN+rVV10+SOC single point with density of states (4 atoms, 1,352 k-points): 16 s on 16 vCPUs (AMD EPYC).", "Together these used 12 vCPU-minutes."]}}